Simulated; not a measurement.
{"formula": "Ba5P4", "space_group": "Cmce", "property": "surface energy and band edges", "of": {"face": "(1 0 0)", "termination": "P, with 2 Ba at 0.83 Å beneath it as cut"}, "method": {"name": "r²SCAN+rVV10 on a slab, with HSE06 for the band edges that are marked so", "program": "dft", "known_error": "In our tests on ten faces, ionisation energies were on average 0.4 eV off in HSE06 and 0.8 in r²SCAN, and up to 1.1 and 1.7 too low (MgO), and seven faces' affinities 0.3 and 0.4 eV off on average, and up to 0.9 and 1.2; the surface energy is untested."}, "notes": ["The band edges are the crystal's own, and leave out the face's states in the gap.", "The cut breaks 11.4 Ba–P (3.24 Å) bonds per nm², for the two new faces together.", "The slab is bare and stoichiometric. A learned potential (PET-OMat) chose its cut and starting positions, from which r²SCAN+rVV10 relaxed it, with its middle held. A reconstruction may have been missed.", "The remaining notes are on the crystal's structure and ground state.", "The gap in r²SCAN+rVV10 is typically 20 to 30% too narrow, by our tests."], "values": {"surface_energy_J_per_m2": 0.78, "ionisation_energy_eV": 4.19, "electron_affinity_eV": 3.07, "ionisation_energy_hse06_eV": 4.33, "electron_affinity_hse06_eV": 2.8, "gap_at_face_eV": 0.96, "filled_surface_states_above_valence_top_eV": 0.16, "tensile_surface_stress_averaged_over_directions_N_per_m": 0.1, "outer_atoms_move_out_from_slab_middle_A": {"P": -0.19}}, "structure": {"cell": {"a": 16.526, "b": 8.346, "c": 8.429}, "sites": [["Ba", "4a", 0, 0, 0], ["Ba", "16g", 0.1471, 0.1686, 0.3359], ["P", "8d", 0.1975, 0, 0], ["P", "8f", 0, 0.0977, 0.5961]], "relaxed_in": "r²SCAN+rVV10", "starting_structure": "a calculated one from the Materials Project", "slab": {"atoms": 54, "thickness_A": 24.8, "surface_cell": {"a": 8.35, "b": 8.43, "gamma": 90.0}}}, "ground_state": {"method": "r²SCAN+rVV10", "program": "dft", "energy_above_hull_meV_per_atom": 0, "magnetic_order": "none"}, "run_times": {"this_property": ["The learned potential PET-OMat, first guess at the structure, which DFT may not use (18 atoms): 14 s on 4 vCPUs (AMD EPYC).", "The learned potential PET-OMat, screening and relaxations of candidate slabs, 3 runs (at most 128 atoms): from 41 s (1 face) to 5.0 min (13 faces) on 16 vCPUs (Intel Xeon), summing to 7.7 min.", "r²SCAN+rVV10 relaxation in a fixed cell, 5 runs (cell with vacuum): from 25 s (36 atoms, 4 k-points, 5 steps) to 68 s (54 atoms, 9 k-points, 6 steps) on 16 vCPUs (AMD EPYC), summing to 3.2 min.", "r²SCAN+rVV10 single point, 7 runs: from 9 s (18 atoms, 4×4×4 k-mesh) to 45 s (54 atoms, 16 k-points, cell with vacuum) on 16 vCPUs (AMD EPYC), summing to 3.0 min.", "r²SCAN+rVV10 single point, 3 runs: from 17 s (18 atoms, 36 k-points) to 38 s (36 atoms, 4 k-points, cell with vacuum) on 4 vCPUs (AMD EPYC), summing to 91 s.", "r²SCAN+rVV10 single point with band energies, 2 runs (54 atoms, 16 k-points, cell with vacuum): 80 s (bands at 16 k-points) and 1.8 min (bands at 15 k-points) on 16 vCPUs (AMD EPYC).", "r²SCAN+rVV10 single point with band energies, 2 runs (18 atoms, bands at 1 k-point): 13 s (36 k-points) and 13 s (3×3×3 k-mesh) on 4 vCPUs (AMD EPYC).", "HSE06 single point with band energies (18 atoms, 36 k-points, bands at 5 k-points): 35 s on 32 vCPUs (AMD EPYC).", "HSE06 single point, 2 runs (36 atoms, 4 k-points, cell with vacuum): 7.8 to 13 min each on 16 vCPUs (AMD EPYC).", "Together these used 11 vCPU-hours.", "These runs were for 3 cuts of its faces together."]}}